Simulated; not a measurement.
{"material": "GaN with La on 33.3% of the cation sites, as a (0001) film at +2% biaxial strain", "series": ["GaN with 16 X on cation sites, in a cell of 48 formula units, as a film at +2% strain: the element X changes", "GaN with n La on cation sites, in a cell of 48 formula units, as a film at +2% strain: the number n changes", "GaN with 16 La on cation sites, in a cell of 48 formula units, as a film: the strain changes"], "method": "Plane-wave PAW DFT in our DFT code, with static nuclei, in a neutral periodic cell of 48 formula units, Ga32La16N48. Structures were searched with the learned potential PET-MAD, which also proposed the steps, and relaxed on r²SCAN+rVV10's forces at the k-point (¼, ¼, ¼). Values in r²SCAN, PBEsol and LDA are each relaxed again in that functional, on its own lattice, and HSE06's are single points on the r²SCAN+rVV10 structures. Energies, gaps and charges are taken on four k-points that include Γ, after a search for lower electronic states, which also tries spin in the main method, and in the others if the gap is narrow. A gap is between the last filled and the first empty level there, a defect's included. The smooth cutoff is centred at 570 eV, or 510 eV in HSE06. The film is a bulk cell with no surfaces, whose plane is held at this strain from the same composition's stress-free wurtzite phase (positive is tensile). Its height is free. The cations are in one fixed quasi-random arrangement. Coordinations are Hoppe's effective ones, with their weighted bond lengths. The layered structure is the wurtzite's own cell, relaxed with each column's mean buckling held at zero, so it needn't be a minimum. Two cells' levels are lined up by the mean electrostatic potential at their N atoms. There is no vibrational, surface or interface energy.", "known_errors": ["The checks against measurements give mean differences, for r²SCAN+rVV10 unless another method is named. Our marks were set beforehand. A value's is in brackets, and changes between compositions or stresses have to be within 50% of their size, with 80% going the right way.", "The lattice constant a, against AlScN and GaScN films: 0.8% off on 13 values (mark 1%); the changes are 31% off; 9 of 9 go the right way. This met our marks.", "The ratio c/a, against AlScN, AlBN, GaScN and ZnMgO films: 0.9% off on 20 values (mark 1.5%); the changes are 33% off; 12 of 12 go the right way. This met our marks.", "The HSE06 gap, against AlScN, AlBN, AlYN and ZnMgO films: 12% off on 13 values (mark 10%); the changes are 39% off; 7 of 8 go the right way. This missed our marks.", "The dopant's share past which rock salt is lower than wurtzite, against where it first appears in films: 33% off on 4 values (mark 25%). This missed our marks. It's 49% against 35 to 40% in AlScN, 37% against 58% in ZnMgO, and 19% against 30% in AlCrN.", "Other dopants weren't checked, nor the effects of vacancies or strain.", "VASP's r²SCAN+rVV10 differs by 1% on 7 energies (of 339 meV per formula unit on average).", "In undoped crystals, on 33 energies (of 350 meV per formula unit on average), the differences from the RPA are 3% for r²SCAN+rVV10, 5% for r²SCAN, 9% for PBEsol, 6% for LDA and 4% for HSE06.", "A doped cell's stress-free phases are searched twice, the second time harder. So a lower form may remain.", "Another quasi-random arrangement of the dopants changed 36 energies between phases by 5% on average, and 27 meV per formula unit at most."], "energy_over_the_wurtzite_phase_meV_per_formula_unit": {"layered hexagonal (held flat)": {"r²SCAN+rVV10": 295.5, "r²SCAN": 275.9, "PBEsol": 277.0, "LDA": 301.1, "HSE06": 282.4, "methods_agree_on_the_sign": "yes"}}, "lowest_of_these": {"r²SCAN+rVV10": "wurtzite", "r²SCAN": "wurtzite", "PBEsol": "wurtzite", "LDA": "wurtzite", "HSE06": "wurtzite"}, "changes": {"from": "GaN with La on 33.3% of the cation sites, as a (0001) film at 0% biaxial strain", "the layered hexagonal (held flat) phase's energy over the wurtzite phase's, in meV per formula unit": {"r²SCAN+rVV10": -11.5, "r²SCAN": -8.7, "PBEsol": -12.4, "LDA": -9.6, "HSE06": -4.8, "methods_agree_on_the_sign": "yes"}, "the wurtzite phase's gap, in eV": {"r²SCAN+rVV10": -0.03, "r²SCAN": -0.05, "PBEsol": -0.03, "LDA": -0.02, "HSE06": -0.04, "methods_agree_on_the_sign": "too close to tell"}, "the wurtzite phase's last filled and first empty levels, in eV": {"HSE06": [-0.02, -0.06]}}, "phases": {"wurtzite": {"search": "PET-MAD relaxed 17 starts, of which 16 kept this phase, and r²SCAN+rVV10 refined 2.", "r²SCAN+rVV10": {"a_A": 3.5, "c_A": 5.411, "c_over_a": 1.546, "mean_u": 0.3897, "least_and_most_buckling_of_a_column_A": [0.19, 0.82], "volume_per_cation_site_A3": 28.7, "by_element": {"Ga": {"coordination": 3.9, "bond_A": 1.993, "bader_charge_e": 1.58}, "La": {"coordination": 4.1, "bond_A": 2.391, "bader_charge_e": 1.83}, "N": {"coordination": 3.2, "bond_A": 2.032, "bader_charge_e": -1.67}}, "mean_stress_in_the_plane_GPa": 3.5}, "r²SCAN": {"a_A": 3.514, "c_A": 5.431}, "PBEsol": {"a_A": 3.5, "c_A": 5.399}, "LDA": {"a_A": 3.462, "c_A": 5.353}, "gap_eV": {"r²SCAN+rVV10": 1.47, "r²SCAN": 1.47, "PBEsol": 1.09, "LDA": 1.18, "HSE06": 2.25}}, "layered hexagonal (held flat)": {"r²SCAN+rVV10": {"a_A": 3.5, "c_A": 5.618, "c_over_a": 1.605, "mean_u": 0.5, "least_and_most_buckling_of_a_column_A": [0.0, 0.0], "volume_per_cation_site_A3": 29.8, "by_element": {"Ga": {"coordination": 3.4, "bond_A": 1.925, "bader_charge_e": 1.57}, "La": {"coordination": 4.0, "bond_A": 2.368, "bader_charge_e": 1.85}, "N": {"coordination": 2.5, "bond_A": 1.943, "bader_charge_e": -1.66}}, "mean_stress_in_the_plane_GPa": -2.7}, "r²SCAN": {"a_A": 3.514, "c_A": 5.682}, "PBEsol": {"a_A": 3.5, "c_A": 5.576}, "LDA": {"a_A": 3.462, "c_A": 5.543}, "gap_eV": {"r²SCAN+rVV10": 1.33, "r²SCAN": 1.33, "PBEsol": 0.99, "LDA": 1.06, "HSE06": 2.08}, "last_filled_and_first_empty_levels'_shifts_from_the_wurtzite_phase_eV": {"HSE06": [0.21, 0.04]}}}, "r²SCAN+rVV10_structure_of_the_wurtzite_phase": {"cell_A": [[10.5, 0.0, 0.0], [0.0, 12.124, 0.0], [0.0, 0.0, 10.823]], "fractional_positions": {"Ga": "0.9983 0.0236 0.9937; 0.1674 0.2402 0.9959; 0.9960 0.1531 0.2424; 0.9933 0.0178 0.5018; 0.1347 0.2608 0.4983; 0.9870 0.1740 0.7478; 0.1576 0.4110 0.7519; 0.9939 0.6778 0.2724; 0.1547 0.9330 0.2671; 0.9818 0.4969 0.5196; 0.9846 0.6748 0.7490; 0.1535 0.9213 0.7567; 0.3244 0.1678 0.2693; 0.5144 0.4050 0.2665; 0.5248 0.2471 0.4738; 0.3368 0.4947 0.0120; 0.4991 0.7387 0.9951; 0.5308 0.9184 0.2614; 0.5232 0.7487 0.5076; 0.5158 0.9018 0.7429; 0.8247 0.2457 0.9814; 0.6832 0.1504 0.2658; 0.6886 0.9918 0.5019; 0.8332 0.2473 0.5076; 0.6735 0.1585 0.7287; 0.8288 0.4118 0.7411; 0.6465 0.4952 0.9917; 0.8494 0.9221 0.2649; 0.6845 0.5029 0.5107; 0.8284 0.7502 0.5142; 0.6762 0.6667 0.7433; 0.8460 0.9283 0.7397", "La": "0.1542 0.4040 0.2291; 0.9818 0.4922 0.9700; 0.1262 0.7650 0.0147; 0.1488 0.7672 0.5004; 0.3393 0.9910 0.0098; 0.5061 0.2629 0.0310; 0.3578 0.0076 0.4838; 0.3169 0.1607 0.7293; 0.5202 0.3998 0.7382; 0.3512 0.6774 0.2408; 0.3278 0.4821 0.4866; 0.3411 0.6709 0.7578; 0.6723 0.0099 0.9924; 0.8340 0.4006 0.2571; 0.7984 0.7691 0.9900; 0.6892 0.6622 0.2527", "N": "0.0005 0.0012 0.1854; 0.1634 0.2115 0.1777; 0.9856 0.1730 0.4309; 0.1176 0.4142 0.4437; 0.0011 0.0144 0.6845; 0.1257 0.2633 0.6815; 0.9963 0.1811 0.9327; 0.1861 0.4017 0.9539; 0.9844 0.5389 0.1861; 0.1534 0.7692 0.2477; 0.9662 0.6520 0.4539; 0.1463 0.9550 0.4406; 0.9939 0.5009 0.7107; 0.1403 0.7609 0.7280; 0.9663 0.6721 0.9230; 0.1446 0.9464 0.9332; 0.3463 0.0012 0.2406; 0.5090 0.2347 0.2559; 0.3121 0.2111 0.4444; 0.5419 0.4101 0.4472; 0.3343 0.9602 0.7055; 0.5190 0.2160 0.6528; 0.3271 0.1735 0.9440; 0.4853 0.4328 0.9451; 0.3575 0.4729 0.2071; 0.5294 0.7804 0.1687; 0.3566 0.6823 0.4698; 0.5472 0.8992 0.4386; 0.3119 0.4804 0.6993; 0.5349 0.7528 0.6832; 0.3293 0.6590 0.9937; 0.5157 0.8821 0.9191; 0.6846 0.9980 0.2153; 0.8308 0.2167 0.1675; 0.6876 0.1559 0.4447; 0.8311 0.4105 0.4739; 0.6774 0.9958 0.6878; 0.8294 0.2482 0.6874; 0.6698 0.1825 0.9071; 0.7885 0.3999 0.9247; 0.6493 0.4753 0.1722; 0.8647 0.7740 0.2025; 0.6767 0.6624 0.4639; 0.8481 0.9161 0.4509; 0.6953 0.5147 0.6870; 0.8328 0.7605 0.6972; 0.6348 0.6446 0.9246; 0.8603 0.9441 0.9171"}}, "run_times": ["one phase's search with PET-MAD, and its r²SCAN+rVV10 relaxations in our DFT code (96 atoms): 248 s on 4 vCPUs (AMD EPYC).", "one phase's search with PET-MAD, and its r²SCAN+rVV10 relaxations in our DFT code (96 atoms): 198 s on 8 vCPUs (AMD EPYC).", "one phase's r²SCAN+rVV10 relaxations in our DFT code as a clamped film, with starts and steps from PET-MAD (96 atoms): 461 s on 8 vCPUs (AMD EPYC).", "one route's r²SCAN+rVV10 relaxations and elastic bands in our DFT code, with starts and steps from PET-MAD (96 atoms): 1,433 s on 8 vCPUs (Intel Xeon).", "r²SCAN+rVV10 single points in our DFT code, with a search for lower electronic states and Bader charges (96 atoms): 460 s on 8 vCPUs (AMD EPYC 9755).", "the phases, bands and saddle relaxed again in r²SCAN, in our DFT code, with steps from PET-MAD (96 atoms): 721 s on 8 vCPUs (Intel Xeon).", "r²SCAN single points in our DFT code, with a search for lower electronic states (96 atoms): 132 s on 8 vCPUs (Intel Xeon).", "the phases, bands and saddle relaxed again in PBEsol, in our DFT code, with steps from PET-MAD (96 atoms): 385 s on 8 vCPUs (Intel Xeon).", "PBEsol single points in our DFT code, with a search for lower electronic states (96 atoms): 135 s on 8 vCPUs (Intel Xeon).", "the phases, bands and saddle relaxed again in LDA, in our DFT code, with steps from PET-MAD (96 atoms): 636 s on 8 vCPUs (Intel Xeon).", "LDA single points in our DFT code, with a search for lower electronic states (96 atoms): 96 s on 8 vCPUs (Intel Xeon).", "HSE06 single points in our DFT code, with a search for lower electronic states (96 atoms): 47 s on one H100."]}